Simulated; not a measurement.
{"formula": "CuScW2O8", "space_group": "C2/c", "property": "effective masses", "method": {"name": "r²SCAN without spin–orbit coupling or phonons, as the bare bands' conductivity masses, averaged over each edge's carriers at 300 K", "program": "The DFT code and BoltzTraP2 26.3.1"}, "notes": ["A carrier's mass is the harmonic mean over directions.", "The distance to the next band is the least at one k-point, among the states within 0.1 eV of the edge.", "Spin–orbit coupling on its heavy atoms can change the masses markedly.", "Coordinates of k are in the reciprocal axes of the conventional cell.", "The remaining notes are on the crystal's structure and ground state.", "r²SCAN binds monovalent Cu in oxides too weakly against divalent Cu and the metal, by about 0.1 eV for each Cu atom in our test against measurement. So it makes Cu₂O unstable against CuO and Cu, though the real one is stable.", "r²SCAN puts Cu's and Ag's filled d levels too high, so such a compound's gap is typically 0.8 to 1.5 eV too narrow, and can close."], "caution": "Some of these results are doubtful; see the notes after them.", "values": {"electron_mass_mₑ": 2.1, "electron_masses_by_direction_mₑ": {"along b": 1.8, "at 24° from [101]": 1.8, "at 11° from [10−1]": 3.8}, "electron_density_of_states_mass_mₑ": 3.0, "effective_density_of_conduction_states_at_300_K_per_cm3": 1.3e+20, "conduction_bottom_at": "near k = (0.75, 0, 0.09)", "distance_to_the_next_conduction_band_eV": 0.28, "hole_mass_mₑ": 4.2, "hole_masses_by_direction_mₑ": {"at 11° from the normal to the bc plane": 2.4, "at 11° from c": 4.5, "along b": 14}, "hole_density_of_states_mass_mₑ": 6.8, "effective_density_of_valence_states_at_300_K_per_cm3": 4.5e+20, "valence_top_at": "near k = (0.64, 0, 0.46)", "distance_to_the_next_valence_band_eV": 0.0}, "structure": {"cell": {"a": 9.523, "b": 11.581, "c": 4.95, "beta": 91}, "sites": [["Cu", "4e", 0, 0.1609, 0.25], ["Sc", "4e", 0, 0.6629, 0.25], ["W", "8f", 0.2418, 0.0887, 0.7469], ["O", "8f", 0.1192, 0.1901, 0.6022], ["O", "8f", 0.127, 0.3196, 0.0966], ["O", "8f", 0.1436, 0.4439, 0.5654], ["O", "8f", 0.1417, 0.0501, 0.0588]], "relaxed_in": "r²SCAN", "starting_structure": "a calculated one from the Materials Project"}, "ground_state": {"method": "r²SCAN", "program": "dft", "energy_above_hull_meV_per_atom": 1, "magnetic_order": "none"}, "notes_on_the_results": {"notes": ["The gap of these bands, 0.95 eV, is well under HSE06's with spin–orbit coupling, 1.85, so their edges may be other states than the real ones, or have other shapes."], "on_the_method": {"known_error": "We have no test on bands as narrow as its holes', whose masses depend strongly on the functional, and whose real carriers often hop as small polarons."}}, "run_times": {"this_property": ["r²SCAN single point with band energies, 6 runs (24 atoms, 96 k-points): from 10 s (bands at 1 k-point) to 35 s (bands at 320 k-points) on 16 vCPUs (AMD EPYC), summing to 2.3 min.", "BoltzTraP2, band interpolation and Boltzmann transport (24 atoms, 8 bands, 517 irreducible k-points): 6 s on 4 vCPUs (AMD EPYC).", "Together these used 37 vCPU-minutes."]}}